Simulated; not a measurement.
{"formula": "CsRbGeTeS2", "space_group": "C2/m", "property": "effective masses", "method": {"name": "r²SCAN+rVV10 without spin–orbit coupling or phonons, as the bare bands' conductivity masses, averaged over each edge's carriers at 300 K", "program": "The DFT code and BoltzTraP2 26.3.1", "known_error": "In our tests against HSE06 with spin–orbit coupling, r²SCAN's mean masses were 8% off for the electrons of 12 semiconductors and 13% off for the holes of nine, which were mostly too light."}, "notes": ["A carrier's mass is the harmonic mean over directions.", "The distance to the next band is the least at one k-point, among the states within 0.1 eV of the edge.", "Spin–orbit coupling on its heavy atoms can change the masses markedly.", "Coordinates of k are in the reciprocal axes of the conventional cell.", "The remaining notes are on the crystal's structure and ground state.", "The gap in r²SCAN+rVV10 is typically 20 to 30% too narrow, by our tests."], "values": {"electron_mass_mₑ": 1.5, "electron_masses_by_direction_mₑ": {"at 9° from the normal to the bc plane": 0.8, "along b": 1.9, "at 9° from c": 3.7}, "electron_density_of_states_mass_mₑ": 1.7, "effective_density_of_conduction_states_at_300_K_per_cm3": 5.6e+19, "conduction_bottom_at": "zone-boundary point k = (1, 0, −0.5)", "distance_to_the_next_conduction_band_eV": 0.62, "hole_mass_mₑ": 1.3, "hole_masses_by_direction_mₑ": {"along b": 0.66, "at 17° from the normal to the bc plane": 1.8, "at 17° from c": 4.7}, "hole_density_of_states_mass_mₑ": 1.7, "effective_density_of_valence_states_at_300_K_per_cm3": 5.4e+19, "valence_top_at": "Γ", "distance_to_the_next_valence_band_eV": 0.09}, "structure": {"cell": {"a": 14.604, "b": 7.371, "c": 10.35, "beta": 128.61}, "sites": [["Cs", "4i", 0.1828, 0, 0.7976], ["Rb", "4i", 0.4072, 0, 0.6639], ["Ge", "4i", 0.1163, 0, 0.1851], ["Te", "4i", 0.3158, 0, 0.2562], ["S", "4g", 0, 0.2283, 0], ["S", "4i", 0.1155, 0, 0.3926]], "relaxed_in": "r²SCAN+rVV10", "starting_structure": "a calculated one from the Open Quantum Materials Database"}, "ground_state": {"method": "r²SCAN+rVV10", "program": "dft", "energy_above_hull_meV_per_atom": 34, "magnetic_order": "none"}, "run_times": {"this_property": ["r²SCAN+rVV10 single point with band energies, 5 runs (12 atoms, 24 k-points): from 9 s (bands at 44 k-points) to 30 s (bands at 320 k-points) on 16 vCPUs (Intel Xeon), summing to 1.9 min.", "BoltzTraP2, band interpolation and Boltzmann transport (12 atoms, 6 bands, 550 irreducible k-points): 5 s on 4 vCPUs (Intel Xeon).", "Together these used 30 vCPU-minutes."]}}